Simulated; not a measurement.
{"formula": "GdAg2InO4", "space_group": "P-3m1", "property": "relaxed structure and formation energy", "method": {"name": "r²SCAN", "program": "dft", "known_error": "On oxides and halides in our tests, it missed measured formation enthalpies by 0.07 eV per atom and volumes by 1% on average. Its competing phases and elements may have used any of our builds. Put on one zero, their energies agreed within 0.13 meV per atom in nine of ten, but about one magnetic run in fifty ended in another state."}, "notes": ["A learned potential took the relaxation's first steps, and DFT finished it. No distortion of lower symmetry was looked for, except any that an order of spins or orbitals brings, so the crystal may be unstable against one.", "The hull is built from a list of measured and predicted phases of these elements, in the same method. Most of those were relaxed by a learned potential and then loosely by DFT, which in a few left the potential's cell as it was.", "In our tests the cohesive energies of 22 transition metals missed by 0.4 eV per atom on average, and a compound carries its elements' errors in proportion.", "A label such as O1 counts that element's sites, in the structure's order.", "Our list of phases has no other structure of this formula, so none was compared.", "Its gap is called direct or indirect in the zone of the magnetic cell, which is twice as large as the crystal's primitive cell and folds its bands.", "The gap of an oxide of Zn, Cd, In or tetravalent Sn in r²SCAN is often half the real one.", "r²SCAN can choose the wrong magnetic order, or give one to a crystal that really has none."], "structure": {"cell": {"a": 3.438, "c": 12.526}, "sites": [["Ag", "2d", "1/3", "2/3", 0.2541], ["Gd", "1a", 0, 0, 0], ["In", "1b", 0, 0, 0.5], ["O", "2d", "1/3", "2/3", 0.0896], ["O", "2d", "1/3", "2/3", 0.42]], "relaxed_in": "r²SCAN", "before_relaxation": {"source": "a calculated one from the Open Quantum Materials Database", "space_group": "P-3m1", "cell": {"a": 3.426, "c": 12.603}, "sites": [["Ag", "2d", "1/3", "2/3", 0.2529], ["Gd", "1a", 0, 0, 0], ["In", "1b", 0, 0, 0.5], ["O", "2d", "1/3", "2/3", 0.0886], ["O", "2d", "1/3", "2/3", 0.4188]]}}, "values": {"formation_energy_eV_per_atom": -1.777, "energy_above_hull_meV_per_atom": 37, "cohesive_energy_eV_per_atom": 4.72, "band_gap_eV": 1.1, "gap_is_direct": false, "least_direct_gap_eV": 1.11, "density_g_per_cm3": 7.15, "volume_Å3_per_atom": 16.02, "magnetic_order": "antiferromagnetic", "kind_of_order_is_decided_in_this_method": true, "net_moment_μB_per_formula_unit": 0.0, "dimensions_of_bonding": 3, "is_polar": false, "nearest_neighbours_Å": {"Ag–O": 2.06, "In–O": 2.22, "Gd–O": 2.28}, "neighbours": {"Ag": "2 O at 2.06 and 2.08 Å (180° apart)", "Gd": "6 O at 2.28 Å [GdO₆ octahedron, angles 82 to 98°]", "In": "6 O at 2.22 Å [InO₆ octahedron, angles 79 to 101°]", "O1": "1 Ag at 2.06 Å and 3 Gd at 2.28 Å", "O2": "1 Ag at 2.08 Å and 3 In at 2.22 Å"}, "shortest_distances_of_other_pairs_Å": {"Ag–Ag": 3.44, "Gd–Gd": 3.44, "In–In": 3.44, "Ag–In": 3.66, "Ag–Gd": 3.75}, "lowest_mixture_of_other_formulas": [{"formula": "AgInO2", "space_group": "P6_3/mmc", "share_of_atoms": 0.5, "formation_energy_eV_per_atom": -1.243, "structure_is_from": "the Materials Project"}, {"formula": "Gd2O3", "space_group": "Ia-3", "share_of_atoms": 0.179, "formation_energy_eV_per_atom": -3.722, "structure_is_from": "the Materials Project"}, {"formula": "Gd3AgO6", "space_group": "P-1", "share_of_atoms": 0.179, "formation_energy_eV_per_atom": -2.856, "structure_is_by_analogy": true}, {"formula": "Ag3O", "space_group": "P-31m", "share_of_atoms": 0.143, "formation_energy_eV_per_atom": -0.128, "structure_is_from": "the Materials Project"}], "energy_above_that_mixture_meV_per_atom": 37}, "notes_on_the_results": {"notes": ["Through its 6 O, Gd shares edges with 6 Gd. Through its 6 O, In shares edges with 6 In. That count leaves out Ag.", "The formation energy is relative to fcc Ag, ferromagnetic hcp Gd, tetragonal In and O₂ molecules."]}, "run_times": {"relaxation_and_ground_state": ["The learned potential PET-OMat, first guess at the structure, which DFT may not use (8 atoms): 8 s on 4 vCPUs (AMD EPYC).", "r²SCAN single point, 8 runs (spin-polarised): from 8 s (8 atoms, 96 k-points, light settings) to 24 s (8 atoms, 576 k-points) on 4 vCPUs (Intel Xeon), summing to 2.1 min.", "r²SCAN single point, 3 runs (spin-polarised): from 27 s to 35 s (both of those: 32 atoms, 24 k-points, light settings) on 16 vCPUs (Intel Xeon), summing to 91 s.", "r²SCAN relaxation (8 atoms, 98 k-points, spin-polarised, 5 steps): 16 s on 4 vCPUs (Intel Xeon).", "r²SCAN single point with band energies, 3 runs (16 atoms, 288 k-points, spin-polarised): from 17 s (bands at 37 k-points) to 57 s (bands at 15 k-points) on 16 vCPUs, summing to 2.1 min.", "Together these used 67 vCPU-minutes."]}}